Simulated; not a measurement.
{"formula": "Ba2Mg5In3", "space_group": "P-4m2", "property": "electric field gradients and quadrupole couplings", "method": {"name": "r²SCAN", "program": "dft", "known_error": "In our tests on 74 crystals, 83 quadrupole couplings of various elements lay typically 10% from the measured ones, and within 25% four times in five, though small ones can be far off."}, "notes": ["The gradients are for atoms at rest. Vzz is the tensor's principal value of largest size. A coupling is the size of eQVzz/h, for the isotope's tabulated quadrupole moment Q (Stone, IAEA, INDC(NDS)-0833, 2021). A site's number counts its element's sites in the structure's order.", "Spin–orbit coupling is left out, which can move the gradients at and beside In. In our tests it moved some heavy elements' by next to nothing, and Bi's in Bi₂Se₃ by over half."], "caution": "Some of these results are doubtful; see the notes after them.", "structure": {"cell": {"a": 4.824, "c": 13.146}, "sites": [["Ba", "2g", 0, 0.5, 0.2661], ["Mg", "1a", 0, 0, 0], ["Mg", "1b", 0.5, 0.5, 0], ["Mg", "1c", 0.5, 0.5, 0.5], ["Mg", "2g", 0, 0.5, 0.8556], ["In", "1d", 0, 0, 0.5], ["In", "2g", 0, 0.5, 0.6335]], "relaxed_in": "r²SCAN", "starting_structure": "a calculated one from the Alexandria database"}, "values": {"sites": {"Ba": {"Vzz_1e21_V_per_m2": -3.49, "asymmetry": 0.87, "isotope": "137Ba", "quadrupole_coupling_size_MHz": 19.9, "highest_NQR_line_MHz": 11.2}, "Mg1": {"Vzz_1e21_V_per_m2": -0.89, "asymmetry": 0.0, "isotope": "25Mg", "quadrupole_coupling_size_MHz": 4.26, "highest_NQR_line_MHz": 1.28}, "Mg2": {"Vzz_1e21_V_per_m2": -0.83, "asymmetry": 0.0, "isotope": "25Mg", "quadrupole_coupling_size_MHz": 3.98, "highest_NQR_line_MHz": 1.19}, "Mg3": {"Vzz_1e21_V_per_m2": -0.84, "asymmetry": 0.0, "isotope": "25Mg", "quadrupole_coupling_size_MHz": 4.06, "highest_NQR_line_MHz": 1.22}, "Mg4": {"Vzz_1e21_V_per_m2": -0.94, "asymmetry": 0.02, "isotope": "25Mg", "quadrupole_coupling_size_MHz": 4.51, "highest_NQR_line_MHz": 1.35}, "In1": {"Vzz_1e21_V_per_m2": -2.6, "asymmetry": 0.0, "Vzz_axis": "along c", "isotope": "115In", "quadrupole_coupling_size_MHz": 48.5, "highest_NQR_line_MHz": 8.09}, "In2": {"Vzz_1e21_V_per_m2": 3.93, "asymmetry": 0.22, "Vzz_axis": "at right angles to c", "isotope": "115In", "quadrupole_coupling_size_MHz": 73.3, "highest_NQR_line_MHz": 12.2}}}, "ground_state": {"method": "r²SCAN", "program": "dft", "energy_above_hull_meV_per_atom": 86, "magnetic_order": "none"}, "notes_on_the_results": {"notes": ["By Löwdin's projections, In1's p orbital along the axis of Vzz holds 0.75 electrons, and the two across it 0.79 each on average; In2's p orbital along the axis of Vzz holds 0.76 electrons, and the two across it 0.99 each on average. These counts move charge from anions to cations, so they compare only between sites with like neighbours, and to about 0.03 electron. In our tests such counts followed large changes of a gradient, but not always those of about 10%.", "At Ba, Mg1, Mg2, Mg3 and Mg4, a coarser mesh of k-points may change the gradient by up to a quarter, or by 0.04 × 10²¹ V/m² where it is small.", "Where the asymmetry is near 1, Vzz's sign and axis say little.", "The remaining notes are on the crystal's structure and ground state.", "Another structure of this formula, one from Alexandria in space group Ibam, lies 45 meV per atom below the crystal."]}, "run_times": {"this_property": ["r²SCAN single point with electric field gradients, 2 runs (10 atoms): 16 s (600 k-points) and 45 s (1,296 k-points) on 16 vCPUs (Intel Xeon).", "r²SCAN single point (10 atoms, 300 k-points): 38 s on 4 vCPUs (Intel Xeon).", "Together these used 19 vCPU-minutes."]}}